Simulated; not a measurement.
{"material": "amorphous AlGaO₃ on monolayer MoTe₂", "family": "amorphous insulators on monolayer channels", "design": {"channel": "MoTe2", "host": "Al", "guest": "Ga", "share": 0.5, "nitrogen": 0}, "what": "one cell of amorphous AlGaO₃", "formula": "Al25Ga25O75", "method": "Quenched from the melt with the learned potential PET-MAD, which also gave the vibrations, and relaxed with its cell in r²SCAN (our DFT code). The gap with vibrations is from one snapshot, so its difference from the gap at rest is noisy. A gap is at Γ. It passes over one filled level for every 20 anions, and up to as many empty ones that are spread over fewer than ten atoms. The optical permittivity is from r²SCAN in VASP.", "check_against_measurements": {"summary": "This method failed its check, against 20 barriers for holes by photoemission on MoS₂ and WS₂ of one or more layers. A change of insulator was 1.31 eV off (root mean square), where 0.5 was allowed and predicting no change gives 1.28. The values were 1.0 eV off, and the worst, one each of TiO₂ and ZnO, 2.5 eV. Three changes of channel on silica were 0.95 eV off, against 0.57. Six conduction edges by internal photoemission were from 0.4 eV too low to 1.4 eV too high. These figures are from before hydrogen was tethered to the anions in the melt. The channel's gap, which the barrier for electrons subtracts, is unchecked, as are the density, the permittivity and the bonds.", "properties": {}}, "caveats": ["By our own rule, a cell is partly crystallised if its cations' strongest Bragg peak is over half a perfect crystal's. Glassy ones have 0.15 to 0.4 of it, and some lie between.", "The hybrid's gaps of these glasses can miss those of real films by about 2 eV either way. Silica's is 9.9 eV against a measured 8.9 (Afanas'ev and Stesmans, 2000)."], "quench_ps": 15.0, "partly_crystallised": false, "density_g_cm3": 3.989, "optical_permittivity_zz": 2.948, "gap_ev": {"r2scan": 3.055, "hse06": 4.183, "dielectric_dependent_pbe0": 5.824, "dielectric_dependent_pbe0_with_vibrations": 5.616}, "cations": {"Al": {"anions_around": 4.56, "median_bond_angstrom": 1.802}, "Ga": {"anions_around": 4.48, "median_bond_angstrom": 1.89}}, "largest_force_left_ev_angstrom": 0.046, "structure_from_learned_potential": {"lattice_angstrom": [[11.483, 0.0, 0.0], [0.0, 11.483, 0.0], [0.0, 0.0, 11.483]], "sites_fractional": [["O", 0.6265, 0.1013, 0.8605], ["O", 0.8558, 0.3424, 0.5686], ["O", 0.0911, 0.4637, 0.4514], ["O", 0.275, 0.6126, 0.5908], ["Al", 0.4224, 0.5967, 0.6433], ["Ga", 0.2329, 0.0285, 0.22], ["Al", 0.3808, 0.9576, 0.412], ["Al", 0.9461, 0.4021, 0.2263], ["O", 0.4729, 0.7088, 0.1907], ["O", 0.7202, 0.172, 0.6089], ["Ga", 0.777, 0.661, 0.9035], ["Ga", 0.9686, 0.4652, 0.5677], ["Ga", 0.8952, 0.2, 0.1119], ["O", 0.6814, 0.7138, 0.5209], ["O", 0.0106, 0.5635, 0.6899], ["O", 0.005, 0.1315, 0.642], ["O", 0.9059, 0.6102, 0.5071], ["Al", 0.3713, 0.5858, 0.1815], ["Al", 0.1543, 0.864, 0.3903], ["Al", 0.3373, 0.96, 0.9832], ["O", 0.629, 0.3192, 0.7685], ["Ga", 0.423, 0.3342, 0.6219], ["Al", 0.6509, 0.2494, 0.9226], ["Al", 0.8074, 0.0568, 0.9205], ["O", 0.3866, 0.0182, 0.8542], ["Al", 0.6195, 0.5916, 0.4511], ["Ga", 0.8724, 0.1756, 0.5661], ["Al", 0.2874, 0.1864, 0.4031], ["O", 0.4676, 0.5959, 0.4768], ["O", 0.6965, 0.6132, 0.3159], ["O", 0.3153, 0.3233, 0.4983], ["O", 0.5207, 0.7141, 0.6694], ["O", 0.8587, 0.8102, 0.8816], ["Al", 0.8053, 0.8674, 0.7367], ["O", 0.514, 0.9006, 0.4475], ["Ga", 0.0352, 0.2517, 0.7506], ["O", 0.1388, 0.2067, 0.4622], ["O", 0.5503, 0.3015, 0.532], ["Al", 0.2122, 0.687, 0.7174], ["Ga", 0.3154, 0.5286, 0.9118], ["O", 0.0602, 0.194, 0.0938], ["O", 0.8191, 0.019, 0.7751], ["O", 0.4694, 0.4646, 0.6977], ["Al", 0.1655, 0.3471, 0.5167], ["Al", 0.9103, 0.919, 0.4664], ["Ga", 0.1086, 0.5554, 0.3155], ["Ga", 0.9462, 0.7075, 0.6347], ["O", 0.356, 0.6313, 0.7951], ["Ga", 0.2597, 0.2878, 0.8773], ["O", 0.0808, 0.7739, 0.0725], ["O", 0.1434, 0.652, 0.8623], ["O", 0.0922, 0.7767, 0.6686], ["O", 0.314, 0.8116, 0.9598], ["O", 0.7124, 0.652, 0.0481], ["O", 0.5352, 0.2329, 0.0197], ["O", 0.8764, 0.0698, 0.4412], ["O", 0.2791, 0.6017, 0.0547], ["O", 0.1074, 0.9318, 0.255], ["Ga", 0.6564, 0.0641, 0.708], ["O", 0.6923, 0.4019, 0.9491], ["Ga", 0.4492, 0.3505, 0.0674], ["Al", 0.1754, 0.2833, 0.1501], ["Ga", 0.4213, 0.7848, 0.8202], ["O", 0.6613, 0.1471, 0.3796], ["O", 0.8851, 0.2698, 0.282], ["O", 0.2364, 0.0242, 0.4151], ["O", 0.2225, 0.0399, 0.6534], ["Al", 0.581, 0.4522, 0.8403], ["O", 0.8882, 0.8178, 0.3502], ["O", 0.719, 0.9681, 0.01], ["O", 0.4441, 0.4557, 0.1809], ["O", 0.6739, 0.5059, 0.5729], ["O", 0.1039, 0.9315, 0.8807], ["O", 0.6657, 0.9083, 0.6722], ["Ga", 0.1619, 0.9109, 0.7351], ["O", 0.953, 0.357, 0.84], ["O", 0.4224, 0.1168, 0.4211], ["O", 0.2918, 0.8151, 0.4384], ["Ga", 0.6411, 0.6876, 0.1771], ["Al", 0.7984, 0.1479, 0.3279], ["O", 0.0606, 0.9352, 0.4905], ["O", 0.8962, 0.3687, 0.0882], ["Al", 0.6741, 0.6361, 0.6674], ["O", 0.9413, 0.5495, 0.2762], ["O", 0.349, 0.2489, 0.7441], ["O", 0.9438, 0.0276, 0.9915], ["O", 0.0917, 0.7249, 0.3254], ["Ga", 0.3234, 0.6597, 0.4395], ["Al", 0.7664, 0.9328, 0.1496], ["Al", 0.0129, 0.812, 0.2161], ["O", 0.8018, 0.7022, 0.721], ["Ga", 0.9706, 0.8616, 0.9805], ["Al", 0.8461, 0.4051, 0.9499], ["Al", 0.1966, 0.7204, 0.9918], ["Al", 0.4872, 0.8693, 0.1877], ["O", 0.105, 0.405, 0.2179], ["O", 0.8172, 0.0731, 0.196], ["O", 0.6533, 0.5828, 0.8118], ["Ga", 0.5802, 0.8304, 0.5646], ["Al", 0.1228, 0.0714, 0.5351], ["O", 0.1935, 0.4353, 0.8617], ["O", 0.2982, 0.8232, 0.7215], ["Ga", 0.6862, 0.3444, 0.6159], ["O", 0.8824, 0.8596, 0.6016], ["O", 0.2739, 0.5855, 0.3058], ["O", 0.9001, 0.5512, 0.9223], ["O", 0.6424, 0.8556, 0.2062], ["O", 0.0936, 0.3578, 0.6476], ["Al", 0.5572, 0.1529, 0.4857], ["Ga", 0.5726, 0.9702, 0.9424], ["O", 0.2283, 0.0332, 0.0583], ["O", 0.5588, 0.8296, 0.8742], ["O", 0.4503, 0.4453, 0.9291], ["Ga", 0.8519, 0.6582, 0.3651], ["O", 0.2854, 0.3018, 0.038], ["O", 0.4689, 0.9588, 0.0638], ["Ga", 0.0388, 0.5127, 0.8394], ["Ga", 0.0957, 0.0793, 0.9724], ["Ga", 0.3696, 0.0882, 0.7158], ["O", 0.8893, 0.8441, 0.1299], ["O", 0.3684, 0.9384, 0.2566], ["O", 0.2511, 0.1904, 0.251], ["O", 0.1394, 0.1824, 0.8541], ["O", 0.5073, 0.0863, 0.6306], ["O", 0.7999, 0.203, 0.9693]]}, "structure_after_r2scan": {"lattice_angstrom": [[11.354, -0.144, 0.019], [-0.144, 11.41, 0.057], [0.019, 0.057, 11.627]], "sites_fractional": [["O", 0.6264, 0.0995, 0.8607], ["O", 0.8573, 0.3419, 0.5687], ["O", 0.0932, 0.4638, 0.4494], ["O", 0.2711, 0.6143, 0.5922], ["Al", 0.4181, 0.5957, 0.6459], ["Ga", 0.2397, 0.0323, 0.2172], ["Al", 0.3868, 0.9623, 0.4122], ["Al", 0.9473, 0.4048, 0.2207], ["O", 0.4713, 0.7079, 0.1909], ["O", 0.7168, 0.1673, 0.6035], ["Ga", 0.7738, 0.6574, 0.9084], ["Ga", 0.9732, 0.4669, 0.5671], ["Ga", 0.8964, 0.2012, 0.1103], ["O", 0.681, 0.7165, 0.5229], ["O", 0.0149, 0.5649, 0.6882], ["O", 0.0039, 0.1308, 0.6381], ["O", 0.9093, 0.6111, 0.5059], ["Al", 0.369, 0.5829, 0.181], ["Al", 0.1584, 0.8671, 0.3894], ["Al", 0.3345, 0.9572, 0.9819], ["O", 0.6307, 0.3175, 0.7672], ["Ga", 0.4246, 0.3337, 0.6218], ["Al", 0.6476, 0.2467, 0.9235], ["Al", 0.8075, 0.0587, 0.9194], ["O", 0.385, 0.0167, 0.8543], ["Al", 0.6196, 0.5915, 0.456], ["Ga", 0.8715, 0.174, 0.5617], ["Al", 0.2907, 0.1879, 0.4028], ["O", 0.466, 0.5943, 0.481], ["O", 0.6945, 0.6128, 0.3203], ["O", 0.318, 0.3249, 0.4984], ["O", 0.5194, 0.7137, 0.6706], ["O", 0.8543, 0.8093, 0.884], ["Al", 0.8064, 0.8684, 0.7373], ["O", 0.5218, 0.9112, 0.4521], ["Ga", 0.0348, 0.2501, 0.7473], ["O", 0.1398, 0.2055, 0.4604], ["O", 0.5535, 0.3043, 0.534], ["Al", 0.2055, 0.685, 0.7181], ["Ga", 0.3145, 0.5263, 0.9143], ["O", 0.0622, 0.194, 0.0946], ["O", 0.8208, 0.0211, 0.7764], ["O", 0.4692, 0.4645, 0.6995], ["Al", 0.1666, 0.3467, 0.5142], ["Al", 0.9084, 0.9185, 0.4638], ["Ga", 0.1092, 0.5566, 0.3145], ["Ga", 0.9443, 0.7095, 0.6321], ["O", 0.3515, 0.6279, 0.795], ["Ga", 0.2603, 0.2888, 0.8763], ["O", 0.0789, 0.7708, 0.0741], ["O", 0.1379, 0.6512, 0.8638], ["O", 0.0892, 0.7801, 0.6715], ["O", 0.3109, 0.8081, 0.9595], ["O", 0.7133, 0.6505, 0.0543], ["O", 0.534, 0.2275, 0.0234], ["O", 0.8748, 0.0698, 0.4373], ["O", 0.276, 0.5971, 0.0551], ["O", 0.1128, 0.9333, 0.2541], ["Ga", 0.6543, 0.0632, 0.7095], ["O", 0.6884, 0.4001, 0.9474], ["Ga", 0.4501, 0.3473, 0.0667], ["Al", 0.1773, 0.2859, 0.1508], ["Ga", 0.4184, 0.7819, 0.8219], ["O", 0.6631, 0.1603, 0.3768], ["O", 0.8887, 0.2724, 0.2794], ["O", 0.2404, 0.0241, 0.4173], ["O", 0.2204, 0.0402, 0.6544], ["Al", 0.5788, 0.4496, 0.8369], ["O", 0.8881, 0.8172, 0.3492], ["O", 0.7186, 0.969, 0.0108], ["O", 0.4418, 0.4537, 0.1772], ["O", 0.6763, 0.5082, 0.577], ["O", 0.1035, 0.9315, 0.8842], ["O", 0.6632, 0.9066, 0.6782], ["Ga", 0.1615, 0.9114, 0.7399], ["O", 0.95, 0.354, 0.8345], ["O", 0.4274, 0.1224, 0.4212], ["O", 0.296, 0.8156, 0.4377], ["Ga", 0.6412, 0.6866, 0.1813], ["Al", 0.8, 0.1505, 0.3251], ["O", 0.0601, 0.934, 0.4863], ["O", 0.8993, 0.3699, 0.0838], ["Al", 0.673, 0.6382, 0.6697], ["O", 0.9405, 0.5494, 0.2754], ["O", 0.3494, 0.2488, 0.7451], ["O", 0.9427, 0.0292, 0.9909], ["O", 0.0938, 0.7259, 0.3243], ["Ga", 0.3231, 0.659, 0.4412], ["Al", 0.7675, 0.9343, 0.1482], ["Al", 0.0154, 0.813, 0.2155], ["O", 0.8043, 0.7031, 0.72], ["Ga", 0.9691, 0.8611, 0.9818], ["Al", 0.8438, 0.3975, 0.9465], ["Al", 0.1919, 0.7147, 0.9929], ["Al", 0.4869, 0.8689, 0.1865], ["O", 0.1075, 0.4088, 0.2147], ["O", 0.816, 0.0756, 0.1948], ["O", 0.6508, 0.5848, 0.814], ["Ga", 0.58, 0.8315, 0.5664], ["Al", 0.1232, 0.0696, 0.5351], ["O", 0.191, 0.4336, 0.8606], ["O", 0.2964, 0.8228, 0.7248], ["Ga", 0.6899, 0.3457, 0.6172], ["O", 0.8802, 0.8643, 0.6004], ["O", 0.276, 0.5852, 0.3068], ["O", 0.8956, 0.547, 0.9182], ["O", 0.6429, 0.8558, 0.2071], ["O", 0.0957, 0.3574, 0.6444], ["Al", 0.5636, 0.1558, 0.4876], ["Ga", 0.5722, 0.9657, 0.9428], ["O", 0.23, 0.0336, 0.0579], ["O", 0.5575, 0.8236, 0.8783], ["O", 0.448, 0.4398, 0.9268], ["Ga", 0.8538, 0.6564, 0.3651], ["O", 0.2844, 0.3003, 0.036], ["O", 0.4667, 0.955, 0.0624], ["Ga", 0.0353, 0.5111, 0.8374], ["Ga", 0.0969, 0.0811, 0.974], ["Ga", 0.3684, 0.0881, 0.7175], ["O", 0.8908, 0.8475, 0.1313], ["O", 0.3742, 0.943, 0.2585], ["O", 0.2547, 0.1942, 0.2513], ["O", 0.1369, 0.1824, 0.8529], ["O", 0.5051, 0.0865, 0.6321], ["O", 0.8001, 0.2061, 0.9673]]}, "run_times": ["r²SCAN and HSE06 on the channel in our DFT code, 2 runs (3 to 12 atoms): 17 to 235 s each on 16 vCPUs (AMD EPYC, Intel Xeon).", "melt, quench and vibrations of the glass with PET-MAD, 6 runs (125 atoms): 2,563 to 3,198 s each on 4 vCPUs (AMD EPYC).", "r²SCAN relaxation of the glass in our DFT code, 6 runs (125 atoms): 83 to 258 s each on 16 vCPUs (AMD EPYC).", "levels of the glass in our DFT code, once with HSE06 and twice with dielectric-dependent PBE0, 6 runs (125 atoms): 264 to 330 s each on 16 vCPUs (AMD EPYC).", "melt and quench of the film with PET-MAD, 16 runs (182 atoms): 2,465 to 5,825 s each on 4 vCPUs (AMD EPYC).", "relaxation of the sheet on the film with PET-MAD and D3, 16 runs (218 atoms): 410 to 1,453 s each on 4 vCPUs (AMD EPYC).", "r²SCAN+rVV10 relaxation of the stack in our DFT code, 16 runs (218 atoms): 96 to 310 s each on 16 vCPUs (AMD EPYC, Intel Xeon)."]}